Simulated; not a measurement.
{"formula": "Hf8Fe2Pt", "space_group": "C2/m", "property": "magnetic ground state among collinear orders", "method": {"name": "r²SCAN", "program": "dft", "known_error": "On metals of V to Ni other than oxides and halides in our tests, it told rightly whether a magnet has a net moment or is an antiferromagnet in 82 of 96, made strong magnets' net moments 14% too large on average, and gave moments to 13 of 22 that have no magnetic order. Its competing phases and elements may have used any of our builds. Put on one zero, their energies agreed within 0.13 meV per atom in nine of ten, but about one magnetic run in fifty ended in another state."}, "notes": ["The moments are spins alone, and a site's is that within a sphere whose radius is about 0.4 of its atom's shortest bond.", "A label such as Hf1 counts that element's sites, in the structure's order.", "The values with spin–orbit coupling rest on a further run, with no atom moved and the spins started along c. All the others leave it out.", "r²SCAN puts the magnetic metals Cr, Fe and Co too low in energy beside many of their compounds, so one that has been made can seem unstable, most of all where that element is among its competing phases.", "Plain r²SCAN's moments in the antiferromagnetic metals that we tested were about right where the measured ones are large, but 1 to 2 μB too high where those are about 2 μB or less. Plain r²SCAN also gives moments, small or large, to many metals that have no magnetic order."], "caution": "Some of these results are doubtful; see the notes after them.", "structure": {"cell": {"a": 16.563, "b": 4.535, "c": 6.065, "beta": 110.41}, "sites": [["Hf", "4i", 0.096, 0, 0.4826], ["Hf", "4i", 0.1784, 0, 0.0036], ["Hf", "4i", 0.2984, 0, 0.6546], ["Hf", "4i", 0.4696, 0, 0.2311], ["Fe", "4i", 0.3331, 0, 0.2685], ["Pt", "2a", 0, 0, 0]], "relaxed_in": "r²SCAN", "starting_structure": "a calculated one from the Alexandria database"}, "values": {"magnetic_order": "antiferromagnetic", "kind_of_order_is_decided_in_this_method": false, "net_moment_μB_per_formula_unit": 0.0, "site_moments_μB": {"Hf1": [0.05, -0.05], "Hf3": [0.03, -0.03], "Fe": [0.67, -0.67], "Pt": [0.04, -0.04]}, "with_spin_orbit": {"sizes_of_spin_moments_μB": {"Fe": 0.68}}, "without_it_on_the_same_k_points": {"sizes_of_spin_moments_μB": {"Fe": 0.7}}, "list_of_orders": [{"order": "the ground state's order (spins opposed in all of the Fe–Fe pairs at 4.14 Å, all at 5.09 Å, none at 5.25 Å and none at 6.08 Å)", "energy_meV_per_magnetic_atom": -1.1}, {"order": "parallel spins (0.5 μB on Fe)", "energy_meV_per_magnetic_atom": 0}, {"order": "spins opposed in none of the Fe–Fe pairs at 4.14 Å, all at 5.09 Å, all at 5.25 Å and all at 6.08 Å (0.4 μB on Fe)", "energy_meV_per_magnetic_atom": 1.2}, {"order": "spins opposed in half of the Fe–Fe pairs at 4.14 Å, half at 5.09 Å, all at 5.25 Å and all at 6.08 Å (0.2 μB on Fe)", "energy_meV_per_magnetic_atom": 1.5}]}, "ground_state": {"method": "r²SCAN", "program": "dft", "energy_above_hull_meV_per_atom": 144}, "notes_on_the_results": {"notes": ["By their coarse meshes of k-points, the list's energies can be several meV off.", "The magnetic order is undecided, since the lowest states are too close to rank with confidence. One of them has a net moment of 0.5 μB per formula unit, and the values are for another. Spins are opposed in all of the Fe–Fe pairs at 4.13 Å and in none at 4.53 Å. The spins form (100) layers 2.6 to 5.2 Å apart, two up and two down. DFT often gives a metal weak moments that the real one lacks, so this one's may not be real.", "This is the lowest state found from 18 collinear starts. The list's distances and energies, per Fe, are from rougher runs with fewer k-points, on the structure relaxed from parallel spins. With the two compared states relaxed and with the full k-points, this state lies 2.2 meV per Fe below parallel spins. The list leaves out further states, from +2.0 up."]}}